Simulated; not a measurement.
{"formula": "Sm4Pd10In21", "space_group": "C2/m", "property": "plasma frequency and Fermi velocity", "method": {"name": "r²SCAN", "program": "Our DFT code and BoltzTraP2 26.3.1", "known_error": "In our tests on 28 metals, its plasma frequencies missed the measured ones by 13% in the median and were mostly too high, most of all in the magnets Fe and FeSn, at 1.7 and 2.6 times the measured."}, "notes": ["BoltzTraP2 interpolated the bands from 4591 irreducible k-points. The sums over the Fermi surface are at 300 K, without spin–orbit coupling. The plasma frequency is Drude's, unscreened. All electrons are taken to have one mean free path λ, which isn't calculated. Correlations that make electrons heavier are left out.", "The remaining notes are on the crystal's structure and ground state.", "Sm is calculated as trivalent, with its 4f electrons held in the core, so their moment and levels are left out. Its PAW file is pslibrary's, regenerated with an added f projector that was set by agreement with VASP."], "structure": {"cell": {"a": 23.201, "b": 4.487, "c": 17.309, "beta": 124.62}, "sites": [["Sm", "4i", 0.2702, 0, 0.6735], ["Sm", "4i", 0.3779, 0, 0.1685], ["Pd", "4i", 0.0059, 0, 0.687], ["Pd", "4i", 0.1535, 0, 0.3872], ["Pd", "4i", 0.2493, 0, 0.8848], ["Pd", "4i", 0.3627, 0, 0.3941], ["Pd", "4i", 0.4752, 0, 0.8894], ["In", "2a", 0, 0, 0], ["In", "4i", 0.0425, 0, 0.8674], ["In", "4i", 0.1016, 0, 0.4968], ["In", "4i", 0.1163, 0, 0.2056], ["In", "4i", 0.1306, 0, 0.6984], ["In", "4i", 0.2012, 0, 1.0002], ["In", "4i", 0.2493, 0, 0.2067], ["In", "4i", 0.2981, 0, 0.4956], ["In", "4i", 0.3837, 0, 0.9478], ["In", "4i", 0.4362, 0, 0.7038], ["In", "4i", 0.4893, 0, 0.4065]], "relaxed_in": "r²SCAN", "starting_structure": "a measured one from the Crystallography Open Database"}, "values": {"plasma_frequency_eV": 3.43, "rms_fermi_velocity_1e5_m_per_s": 5.51, "resistivity_times_mean_free_path_1e-16_ohm_m2": 24.8, "lowest_plasma_frequency_eV": 1.95, "highest_plasma_frequency_eV": 5.1, "resistivity_times_mean_free_path_along_best_axis_1e-16_ohm_m2": 11.8, "resistivity_times_mean_free_path_along_worst_axis_1e-16_ohm_m2": 63.4}, "ground_state": {"method": "r²SCAN", "program": "our DFT code", "energy_above_hull_meV_per_atom": 0, "magnetic_order_without_4f_moments": "none"}, "notes_on_the_results": {"notes": ["The plasma frequency is 5.10 eV along b, 2.35 at 8° from c and 1.95 at 8° from the normal to the bc plane, with a root mean square of 3.43. On their own k-mesh, these sums have 0.31 states per eV and atom at the Fermi level.", "The resistivity times λ is 11.8 × 10⁻¹⁶ Ω m² along b, 49.0 at 16° from c and 63.4 at 16° from the normal to the bc plane, with a harmonic mean of 24.8."]}, "run_times": {"this_property": ["Our DFT code, r²SCAN single point with band energies, 23 runs (35 atoms, 81 k-points): from 27 s (bands at 40 k-points) to 6.8 min (bands at 510 k-points) on 16 vCPUs, summing to 61 min.", "BoltzTraP2, band interpolation and Boltzmann transport, 5 runs (35 atoms): from 3 s (15 bands, 40 irreducible k-points) to 16 s (16 bands, 1,667 irreducible k-points) on 4 vCPUs (Intel Xeon), summing to 32 s.", "BoltzTraP2, band interpolation and Boltzmann transport (35 atoms, 16 bands, 4,591 irreducible k-points): 48 s on 32 vCPUs (Intel Xeon).", "Together these used 17 vCPU-hours."]}}